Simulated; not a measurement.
{"formula": "CeB6", "space_group": "Pm-3m", "property": "the elastic constants, and the bulk, shear and Young's moduli", "method": {"name": "small strains, starting from the crystal as relaxed in RPBE", "program": "our DFT code", "run_in": "RPBE", "as_run": ["Our DFT code strained the relaxed crystal, in RPBE."], "in_general": "The cell is strained slightly along each independent direction, its atoms are relaxed, and the elastic constants are read from the stresses, in the ground state's own method and magnetic order. The moduli are Hill's means for a dense polycrystal at 0 K. They say how a perfect crystal gives at first, and nothing of when it yields or breaks. Our DFT code, VASP or ABINIT gives the forces and stresses, and our own scripts fit the constants to them. Outside our DFT code they also relax the atoms, and they correct VASP's stress for its cutoff."}, "notes": ["Our DFT code strained the relaxed crystal, in RPBE."], "caution": "Some of these results are doubtful; see the notes after them.", "values": {"bulk_modulus_in_GPa": 161, "shear_modulus_in_GPa": 115, "Young's_modulus_in_GPa": 278}, "structure": {"cell": {"a": 4.147}, "sites": [["Ce", "1a", 0, 0, 0], ["B", "6f", 0.1988, 0.5, 0.5]], "relaxed_in": "RPBE", "starting_structure": "a measured one from the Crystallography Open Database"}, "notes_on_the_results": {"notes": ["Elastic constants in GPa (atoms relaxed under strains of about 2%, averaged over magnetic domains): C₁₁ = 461, C₁₂ = 11.5, C₄₄ = 70.4.", "A polycrystal, by Hill's mean: bulk modulus 161 GPa, shear modulus 115 GPa, Young's modulus 278 GPa, Poisson's ratio 0.21. The crystal is so anisotropic that the mean is only a rough guide, since Reuss's and Voigt's bounds put the shear modulus between 97.0 and 132 GPa."]}, "run_times": {"this_calculation": ["Our DFT code, RPBE relaxation in a fixed cell for the elastic constants, 5 runs (14 atoms, 2,048 k-points, spin-polarised): from 28 s (4 steps) to 2.6 min (5 steps) on 16 vCPUs, summing to 8.1 min."]}}